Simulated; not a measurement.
{"formula": "TiOBr", "space_group": "Pmmn", "property": "lattice thermal conductivity", "of": {"temperature_K": 600}, "method": {"name": "the phonons' Boltzmann equation with three-phonon, four-phonon and isotope scattering but none by spins, and wave-like tunnelling between branches, on forces from r²SCAN+U+rVV10", "program": "The DFT code, phono3py 4.13 and FourPhonon 1.3, with our own scripts for the force constants", "known_error": "In our test of r²SCAN+rVV10 near 300 K on 14 crystals of layers or chains, and none of molecules, it was typically a factor of 1.4 from the measured value, and mostly too high. None of those was a metal or a magnet, or held hydrogen."}, "notes": ["The conductivity is a mean over directions, for the perfect lattice as it is at 0 K, whether or not that survives to this temperature.", "The force constants were fitted to the forces in 76 randomly displaced supercells, with Born charges found by perturbation theory with PBEsol+U, on the crystal as relaxed in that, with a U of 4 eV on Ti.", "Across weak bonds the value is the least sure: in three layered crystals, other random supercells moved it by 11 to 24%, and the ratio of the best direction to the worst by up to 37%.", "The strongest bonds set the cubic forces' share, which says little of a loosely held atom.", "The carriers' medians are weighted by the heat that each mode carries, and that of the free path needn't be the product of the other two. These medians follow whichever modes still carry the heat, so more scattering can raise them.", "The carriers' speed along a direction is only its part that way, and the figures that name no direction are of the mean.", "Branches are counted from the lowest at each wavevector.", "The phonons' mesh has 2,023 wavevectors, and a listed mode's share of the heat is that of all its equivalent wavevectors together. The modes nearest Γ also stand for the longer waves that the mesh misses, so their shares, and those of the lowest frequencies, depend on the mesh. The four-phonon rates are sampled at random, so the lifetime and share of a mode that is scattered mostly that way can be far off.", "Tunnelling between branches is in the conductivity, and is left out of the shares of the heat and of the medians.", "The heat capacity and the diffusivity too are the vibrations' alone.", "Wavevectors q are in the reciprocal axes of the conventional cell.", "The remaining notes are on the crystal's structure and ground state.", "r²SCAN+U+rVV10 can choose the wrong magnetic order, or give one to a crystal that really has none.", "A U can give moments to a compound with one d electron that really has none, as it does the metal SrVO₃, and VO₂, whose ions really pair."], "caution": "Some of these results are doubtful; see the notes after them.", "values": {"conductivity_W_per_m_K": 4.2, "conductivity_by_axis_W_per_m_K": {"a": 5.0, "b": 7.0, "c": 0.67}, "isotopically_pure_conductivity_W_per_m_K": 4.2, "conductivity_in_100_nm_grains_W_per_m_K": 3.5, "conductivity_by_axis_within_one_100_nm_grain_W_per_m_K": {"a": 4.0, "b": 6.0, "c": 0.44}, "frequency_below_which_heat_is_carried_in_100_nm_grains_cm-1": {"50%": 109, "90%": 542}, "percent_of_heat_by_the_lowest_three_branches_in_100_nm_grains": 39, "lattice_thermal_diffusivity_mm2_per_s": 2.0, "isochoric_heat_capacity_MJ_per_m3_K": 2.1, "heat_carriers": {"median_free_path_nm": 7.0, "median_speed_km_per_s": 2.9, "median_lifetime_ps": 2.9, "percent_of_heat_capacity_that_carries_half_the_heat": 4.9}, "heat_carriers_along_the_best_direction": {"median_speed_km_per_s": 2.9, "median_lifetime_ps": 1.5, "percent_of_heat_capacity_that_carries_half_the_heat": 3.7}, "heat_carriers_along_the_worst_direction": {"median_speed_km_per_s": 1.5, "median_lifetime_ps": 30, "percent_of_heat_capacity_that_carries_half_the_heat": 0.07}, "frequency_below_which_heat_is_carried_cm-1": {"50%": 87, "90%": 492}, "percent_of_heat_by_frequency_cm-1": {"0 to 100": 54, "100 to 200": 18, "200 to 300": 9, "300 to 400": 6, "400 to 500": 3, "500 to 600": 5, "over 600": 4}, "percent_of_heat_by_branch": {"1": 12, "2": 18, "3": 18, "4": 9, "5": 6, "6": 3, "7 to 18": 33}, "modes_that_carry_the_most_heat": [{"branch": 2, "at": "q = (0, 1/17, 0)", "equivalent_wavevectors": 2, "frequency_cm-1": 17, "speed_km_per_s": 3.2, "lifetime_ps": 180, "percent_of_heat": 3.1}, {"branch": 2, "at": "q = (1/17, 0, 0)", "equivalent_wavevectors": 2, "frequency_cm-1": 18, "speed_km_per_s": 3.0, "lifetime_ps": 170, "percent_of_heat": 2.7}, {"branch": 3, "at": "q = (1/17, 0, 0)", "equivalent_wavevectors": 2, "frequency_cm-1": 27, "speed_km_per_s": 4.8, "lifetime_ps": 40, "percent_of_heat": 1.6}, {"branch": 2, "at": "q = (1/17, 0, 1/7)", "equivalent_wavevectors": 4, "frequency_cm-1": 20, "speed_km_per_s": 2.8, "lifetime_ps": 59, "percent_of_heat": 1.4}, {"branch": 3, "at": "q = (1/17, 0, 1/7)", "equivalent_wavevectors": 4, "frequency_cm-1": 31, "speed_km_per_s": 4.2, "lifetime_ps": 24, "percent_of_heat": 1.3}, {"branch": 2, "at": "q = (0, 1/17, 1/7)", "equivalent_wavevectors": 4, "frequency_cm-1": 21, "speed_km_per_s": 2.9, "lifetime_ps": 50, "percent_of_heat": 1.2}, {"branch": 2, "at": "q = (1/17, 1/17, 1/7)", "equivalent_wavevectors": 8, "frequency_cm-1": 29, "speed_km_per_s": 3.0, "lifetime_ps": 19, "percent_of_heat": 0.9}, {"branch": 3, "at": "q = (0, 0, 1/7)", "equivalent_wavevectors": 2, "frequency_cm-1": 16, "speed_km_per_s": 2.7, "lifetime_ps": 57, "percent_of_heat": 0.7}], "heat_capacity_weighted_anharmonic_linewidth_percent_of_frequency": 4.8, "that_linewidth_without_four_phonon_scattering_percent": 3.1, "cubic_forces_at_classical_thermal_displacements_percent_of_harmonic": 25, "four_phonon_percent_of_heat_carrying_phonons_scattering": 24, "tunnelling_percent_of_conductivity": 6}, "structure": {"origin_choice": 2, "cell": {"a": 3.522, "b": 3.777, "c": 8.504}, "sites": [["Ti", "2a", 0.25, 0.25, 0.1107], ["O", "2b", 0.25, 0.75, 0.0495], ["Br", "2b", 0.25, 0.75, 0.6705]], "relaxed_in": "r²SCAN+U+rVV10 (U = 1.4 eV on Ti)", "starting_structure": "a measured one from the Crystallography Open Database"}, "ground_state": {"method": "r²SCAN+U+rVV10", "program": "dft", "energy_above_hull_meV_per_atom": 0, "magnetic_order": "antiferromagnetic"}, "notes_on_the_results": {"notes": ["The forces are those of the antiferromagnetic state that was calculated, at 0 K. Its spins or orbitals then have less symmetry than the crystal, so the fit averages the force constants over their domains, and misses the harmonic forces by 1.6%. Heat that the spins carry is left out, and so is their scattering of phonons. That scattering would lower the lattice's part, above all where the spins are disordered. In our test at 300 K, MnF₂, MnO and MnTe, and NiO and Fe₂O₃ with a U, came out at 0.7 to 1.4 times their measured conductivities, but Cr₂O₃ at 3.4 times.", "The conductivity would be 50% higher without four-phonon scattering, and 3% lower in the relaxation-time approximation. The rise without four-phonon scattering is more than those collisions' share suggests, partly since it rests on modes with little other scattering, which are sampled coarsely.", "Our own correction for the longest sound waves, which phono3py's mesh samples poorly, gives 7% of the conductivity.", "The grains' walls are taken to scatter every phonon. The conductivity in grains includes 0.23 W/(m K) of tunnelling, which was calculated again with the walls' scattering added to the modes' widths. The values by axis within one grain include tunnelling.", "Tunnelling isn't calculated again for the mean values without four-phonon scattering and with one isotope of each element, but is held at 0.23 W/(m K).", "By the fitted force constants, the lowest optical mode at Γ is 56 cm⁻¹, moving the atoms mostly along b, with 100% of its kinetic energy on Br; and the lowest mode of the waves that double the cell, at q = (0, 0, 1/2), is 23 cm⁻¹, moving the atoms mostly along b, with 46% of its kinetic energy on Br, 41% on Ti and 13% on O. Under 40 cm⁻¹ the fit can be off by tens of cm⁻¹, and can hide a weak instability. A mode can be low because its atoms are heavy, so these shares needn't show which atom is held most loosely.", "At 600 K its phonons are strongly damped. Heat then also shifts their frequencies, which is left out, and can change the value by a third or more.", "A separate calculation of its harmonic spectrum, by frozen waves, found no imaginary mode at its own wavevectors.", "The remaining notes are on the crystal's structure and ground state.", "The crystal's relaxation began in space group P2_1/m with 12 atoms in the primitive cell, and ended within 0.03 Å of the higher symmetry of space group Pmmn."]}, "run_times": {"this_property": ["Drawing of randomly displaced supercells: 1 s on 4 vCPUs (AMD EPYC).", "r²SCAN+U+rVV10 single point, 80 runs (spin-polarised): from 14 s (36 atoms, 2×2×2 k-mesh) to 3.3 min (60 atoms, 24 k-points) on 16 vCPUs, summing to 76 min.", "PBEsol+U single point, 4 runs (12 atoms, spin-polarised): from 8 s (24 k-points, light settings) to 14 s (40 k-points) on 4 vCPUs (Intel Xeon), summing to 43 s.", "PBEsol+U search for the lowest filling of the orbitals, 2 runs (12 atoms, 12 k-points, spin-polarised, light settings): 5 to 37 s each on 4 vCPUs (Intel Xeon).", "PBEsol+U relaxation, 2 runs (12 atoms, spin-polarised): 16 s (168 k-points, 2 steps) and 34 s (40 k-points, 8 steps) on 16 vCPUs (Intel Xeon).", "PBEsol+U single point with band energies, 3 runs (12 atoms, 168 k-points, spin-polarised): from 13 s (bands at 51 k-points) to 25 s (bands at 155 k-points) on 16 vCPUs (Intel Xeon), summing to 54 s.", "PBEsol+U DFPT permittivity and Born charges with their ground state (12 atoms, 64 k-points, 64-point k-mesh for the field's response in a reduced basis, 240-point k-mesh for the sum of the electric susceptibility, spin-polarised): 4.5 min on 16 vCPUs (Intel Xeon).", "phono3py and FourPhonon, phonon Boltzmann transport with three-phonon scattering and randomly sampled four-phonon processes, after a fit of force constants to given forces (6 atoms, 2,023 three-phonon q-points): 3.9 min on 16 vCPUs (AMD EPYC).", "Together these used 23 vCPU-hours."]}}